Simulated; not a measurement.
{"formula": "Sc3MgZr2", "space_group": "P4/mmm", "property": "magnetic ground state among collinear orders", "method": {"name": "r²SCAN", "program": "dft", "known_error": "On metals with no moment on V to Ni or in an f shell in our tests, it told rightly whether a magnet has a net moment or is an antiferromagnet in 4 of 7, gave moments to 7 of 18 that have no magnetic order, and made weak magnets' moments several times too large. Its competing phases and elements may have used any of our builds. Put on one zero, their energies agreed within 0.13 meV per atom in nine of ten, but about one magnetic run in fifty ended in another state."}, "caution": "Some of these results are doubtful; see the notes after them.", "structure": {"cell": {"a": 3.252, "c": 13.495}, "sites": [["Sc", "1a", 0, 0, 0], ["Sc", "2g", 0, 0, 0.3309], ["Mg", "1d", 0.5, 0.5, 0.5], ["Zr", "2h", 0.5, 0.5, 0.1707]], "relaxed_in": "r²SCAN", "starting_structure": "a calculated one from the Alexandria database"}, "values": {"magnetic_order": "none", "kind_of_order_is_decided_in_this_method": true, "net_moment_μB_per_formula_unit": 0.0, "list_of_orders": [{"order": "parallel spins", "energy_meV_per_magnetic_atom": -1.7}, {"order": "no moments", "energy_meV_per_magnetic_atom": 0}]}, "ground_state": {"method": "r²SCAN", "program": "dft", "energy_above_hull_meV_per_atom": 21}, "notes_on_the_results": {"notes": ["By their coarse meshes of k-points, the list's energies can be several meV off.", "No state is clearly lower than this one, of those found from eight collinear starts. The list's distances and energies, per magnetic atom, are from rougher runs with fewer k-points, on the structure relaxed from parallel spins. With the two compared states relaxed and with the full k-points, the lowest of them lies 0.1 meV per magnetic atom below this state, which is too little to count. The atoms that count as magnetic here are 1/3 of the Sc."]}}